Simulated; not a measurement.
{"formula": "SrCr5S8", "space_group": "Cm", "property": "orbital make-up of the electronic states", "method": {"name": "r²SCAN, with Löwdin's projections of the states", "program": "our DFT code", "known_error": "In our tests on 61 crystals, our DFT code and VASP agreed within 0.05 eV on a centre and 1 point on a share nine times in ten, but another choice of orbitals often changes a share by 10 to 60% of itself, and typically moves a centre by 0.1 eV, or by 0.3 for an early metal's d and 0.7 for a metal's p."}, "notes": ["Our DFT code projects the states on free atoms' orbitals, made orthogonal by Löwdin's method, and our own script averages over energy, so counts and shares are approximate.", "A shell's centre is the mean energy of the middle 80% of its filled states, over all its element's atoms, and its marks are the means around their 10% and 90% points. Its count includes its share of the bonds, so a formally empty shell has one too.", "Energies are from the Fermi level, and states are counted down to −17 eV. A shell may have gaps between its marks, so its centre is a mean and needn't be a level. Weight in a distant band can pull a mark far out, and the centre too.", "Densities of states are of both spins, and are converged to about 5%, except beside narrow peaks and in dips. Those at the Fermi level are averaged over about 0.1 eV, so beside a steep edge they take in its tail.", "The rest of the states lies in shells that aren't named, such as most elements' outer s, or in no orbital, as between the atoms. Most metals' empty p shells aren't projected on, so their neighbours' counts and shares take in part of that weight.", "The empty d shell of Sr is projected on for the shares, and not for the counts.", "The d shell of Sr is wide enough to take in part of the neighbours' states, so its weight at the Fermi level can be too high.", "The remaining notes are on the crystal's structure and ground state.", "Without a U, r²SCAN can turn an insulating sulfide or selenide with moments into a metal, as r²SCAN did GaV₄S₈ in our tests, though most such metals had no gap in HSE06 either.", "r²SCAN can give a metal moments that are too large, or that the real one lacks, and can choose the wrong order.", "r²SCAN's large moments on Cr made several metals' volumes over 5% too large in our tests."], "caution": "The crystal's structure or ground state is in some doubt; see the notes after the results.", "structure": {"cell": {"a": 17.784, "b": 3.552, "c": 8.408, "beta": 106.62}, "sites": [["Sr", "2a", 0, 0, 0], ["Cr", "2a", 0.1325, 0, 0.4738], ["Cr", "2a", 0.1852, 0, 0.8495], ["Cr", "2a", 0.478, 0, 0.5098], ["Cr", "2a", 0.774, 0, 0.1764], ["Cr", "2a", 0.8223, 0, 0.5458], ["S", "2a", 0.053, 0, 0.6645], ["S", "2a", 0.2428, 0, 0.3588], ["S", "2a", 0.3135, 0, 0.0298], ["S", "2a", 0.4005, 0, 0.7081], ["S", "2a", 0.552, 0, 0.3092], ["S", "2a", 0.6441, 0, 0.0028], ["S", "2a", 0.713, 0, 0.6645], ["S", "2a", 0.9021, 0, 0.3633]], "relaxed_in": "r²SCAN", "starting_structure": "a calculated one from the Alexandria database"}, "values": {"filled_shells": {"Cr 3d": {"electrons_per_atom": 4.7, "centre_eV": -3.23, "lower_mark_eV": -6.5, "upper_mark_eV": -1.6}, "S 3p": {"electrons_per_atom": 4.8, "centre_eV": -4.28, "lower_mark_eV": -6.3, "upper_mark_eV": -2.1}}, "states_at_the_fermi_level_per_eV_per_atom": 0.27, "mean_states_per_eV_per_atom_in_ranges_from_the_fermi_level": {"−1.5 to 0 eV": 0.11, "−0.3 to 0 eV": 0.24, "0 to 0.3 eV": 0.34, "0 to 1.5 eV": 0.55}, "shares_at_the_fermi_level_percent": {"Cr 3d": 66, "S 3p": 23, "Sr 4d": 2, "the rest": 9}, "states_at_the_fermi_level_per_eV_per_atom_of_its_element": {"Sr 4d": 0.08, "Cr 3d": 0.5, "S 3p": 0.11}}, "ground_state": {"method": "r²SCAN", "program": "our DFT code", "energy_above_hull_meV_per_atom": 35, "magnetic_order": "ferrimagnetic", "kind_of_order_is_decided_in_this_method": false}, "notes_on_the_results": {"notes": ["Within 1.5 eV of the Fermi level the density of states, per eV and atom and averaged over about 0.1 eV, is highest (0.87) at the upper end of that range. Unaveraged, it is under 0.002, as in a gap or a very light band, from about −0.91 to −0.26 eV.", "The remaining notes are on the crystal's structure and ground state.", "The magnetic order is undecided, since the lowest states are too close to rank with confidence.", "The ground state's Fermi level lies about 0.3 eV above a gap of about 0.6 eV, with 1 electron between them for every 14 atoms."]}, "run_times": {"this_property": ["Our DFT code, r²SCAN single point with density of states, 2 runs (14 atoms, 500 k-points, 2,888-point k-mesh for the density of states, spin-polarised): 7.6 to 8.9 min each on 16 vCPUs (AMD EPYC).", "Of these, the runs added for the analysis of the shells (methods run: r²SCAN) used 2.4 vCPU-hours.", "Of these, the runs added for the analysis of the Fermi level (methods run: r²SCAN) used 2.0 vCPU-hours.", "A calculation may also rest on runs that weren't added for it."]}}